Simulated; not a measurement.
{"formula": "Na6O(SO4)2", "space_group": "Fm-3m", "property": "elastic stiffness", "method": {"name": "r²SCAN, from the stresses under strains of about 1% with the atoms relaxed, at 0 K", "program": "dft", "known_error": "In our tests of r²SCAN on semiconductors and insulators without moments, the bulk modulus was typically 6% from the measured one (167 crystals), and the shear modulus 4%, mostly too high (57)."}, "notes": ["The constants are the independent ones, in Voigt's notation.", "The first three moduli are a polycrystal's, as Hill's means of Reuss's and Voigt's bounds, and they give the sound speeds and the Debye temperature. The hydrostatic bulk modulus is a single crystal's, in the limit of zero pressure. The minimum conductivity is Cahill's estimate of what vibrations alone would carry in the same solid fully disordered, at high temperature, and isn't the crystal's.", "An elastically stable crystal can still have unstable vibrations.", "The remaining notes are on the crystal's structure and ground state.", "The gap in r²SCAN is typically 20 to 30% too narrow, by our tests."], "values": {"bulk_modulus_GPa": 48.7, "shear_modulus_GPa": 24.0, "young_modulus_GPa": 61.8, "poisson_ratio": 0.29, "elastically_stable": true, "elastic_constants_GPa": {"C11": 86.1, "C12": 30.0, "C44": 21.6}, "density_g_per_cm3": 2.58, "hydrostatic_bulk_modulus_GPa": 48.7, "bulk_modulus_bounds_GPa": [48.7, 48.7], "shear_modulus_bounds_GPa": [23.8, 24.2], "universal_anisotropy_index": 0.09, "bulk_over_shear_modulus": 2.03, "young_moduli_along_x_y_z_GPa": [70.6, 70.6, 70.6], "linear_compressibilities_along_x_y_z_per_TPa": [6.84, 6.84, 6.84], "longitudinal_sound_speed_km_per_s": 5.6, "transverse_sound_speed_km_per_s": 3.05, "mean_sound_speed_km_per_s": 3.4, "debye_temperature_K": 430, "minimum_lattice_thermal_conductivity_W_per_m_K": 1.2}, "structure": {"cell": {"a": 9.627}, "sites": [["Na", "24e", 0.2367, 0, 0], ["S", "8c", 0.25, 0.25, 0.25], ["O", "4a", 0, 0, 0], ["O", "32f", 0.3389, 0.3389, 0.3389]], "relaxed_in": "r²SCAN", "starting_structure": "a calculated one from the Materials Project"}, "ground_state": {"method": "r²SCAN", "program": "dft", "energy_above_hull_meV_per_atom": 0, "magnetic_order": "none"}, "run_times": {"this_property": ["r²SCAN relaxation in a fixed cell for the elastic constants, 2 runs (17 atoms, 5×5×5 k-mesh, 5 steps): 10 to 12 s each on 16 vCPUs (AMD EPYC).", "r²SCAN relaxation in a fixed cell for the elastic constants (17 atoms, 5×5×5 k-mesh, 2 steps): 10 s on 4 vCPUs (AMD EPYC).", "Together these used 6.5 vCPU-minutes."]}}